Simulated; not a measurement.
{"reaction": "[B(OH)₃] + H₃PO₄ ⇌ [B(H₂PO₄)(OH)₂(H₂O)]", "what": "Exchange of hydroxide, oxide or water for H₃PO₄, to give B(III) with 1 × phosphate, at a net charge of 0", "ligand": {"name": "phosphate", "as_a_neutral_molecule": "H₃PO₄", "SMILES_without_its_movable_protons,_and_with_its_donors_numbered": "[O-:1]P([O-:2])([O-:3])=[O:4]"}, "about": "An equilibrium in water at 25 °C and infinite dilution, of the sort that decides what wet etches, cleans and polishes dissolve and keep in solution. A complex here has one central atom, and is given in its lowest form found, with whatever number of bound waters that has. Ions and ligands are crossed to fill series, so many of these species would really precipitate, polymerise or react further, or form too slowly to be seen, and none of that is considered.", "series": ["Exchange of hydroxide, oxide or water for H₃PO₄, to give M(III) with 1 × phosphate, at a net charge of 0", "Exchange of hydroxide, oxide or water for L, with a charge of 0, to give B(III) with 1 × L, at a net charge of 0", "Exchange of hydroxide, oxide or water for H₃PO₄, to give B(III) with n × phosphate, at a net charge of 0", "Exchange of hydroxide, oxide or water for H₃PO₄, to give B(III) with 1 × phosphate, at a net charge of q"], "method": {"solvent": "There are two models of the water, both inside a continuum. The fuller one gives each solute 12 explicit outer waters, beyond any that are bound to its centre. The other has no outer waters. The continuum has no hydrogen bonds, and hydrates small or highly charged ions too weakly, so without outer waters a reaction that neutralises charge is often too favourable by many powers of ten.", "structures": "The learned potential OrbMol-v2, with a cheap continuum and corrections from DFT, searched the number of bound waters, the donors, the protons' places, the shape and the conformation. The lowest forms were then relaxed in B3LYP-D4 by PySCF, in C-PCM water with SMD's radii, with def2-SVP on H to F, def2-TZVP on heavier atoms (less the main groups' f functions), and diffuse functions on N, chalcogens and halogens. They were ranked by their free energy in ωB97M-V, the main method, less 8 kJ/mol for each bound water, which is our estimate of its gain from outer waters. The lowest was given outer waters, as were any close second and any likely form with one or two more bound waters, which may last only among outer ones. The lowest of those was then taken, by that method and the potential's vibrations, or by DFT's own where those were in doubt. It's used in every method. The model with no outer waters uses the form from which that cluster was begun, which needn't be its own lowest. Except under its clusters, a species is described below as it is with no outer waters.", "outer_waters": "The learned potential searched about 250 arrangements of the outer waters on that form, and B3LYP-D4 relaxed the whole of the likeliest cluster in which the solute keeps its protons and ligands. Its vibrations are from one-sided differences of DFT's forces, less the potential's estimate of their anharmonic error. A solute X has the chemical potential of X(H₂O)₁₂, less that of (H₂O)₁₂ at a twelfth of the liquid's concentration. One minimum so stands for the liquid's many arrangements. Bound waters may come off as it relaxes, which leaves more than 12 outer ones, and those further ones are subtracted at water's own chemical potential. The solute's conformation isn't searched again among the waters, so it may keep an inner hydrogen bond that they would really open. A free ligand, or an ion with only water's ligands, usually has the mean of two or three independent searches. Any CCSD(T) value with outer waters is ωB97M-V's, plus what CCSD(T) changes in the reaction without them, in which each proton is for this counted as H₃O⁺ less H₂O. There is none if a species has another form among the waters.", "free_energies": "All methods share the terms for nuclear motion: a rigid rotor with B3LYP-D4's unscaled harmonic vibrations, from differences of its forces, with Grimme's free-rotor entropy for modes under about 100 cm⁻¹. Small imaginary wavenumbers, which waters' nearly free turns often give, count as real. The terms include the spin's multiplicity and the symmetry number, which for a complex and its clusters is that of its donors on the nearest ideal polyhedron, halved if it's chiral and its ligand isn't. A linear complex has the whole molecule's, if that is larger. Other forms, conformers and orbital degeneracy aren't counted. Solutes are at 1 mol/L, and water is the pure liquid.", "energies": "Final energies are single points by PySCF, in the def2-TZVPD basis with density fitting, in SMD's continuum of water at 25 °C, with SMD18's radii for Br and I and at least 2 Å for each metal. Elements past Kr have def2's scalar-relativistic core potentials, and there is no other relativity, no spin–orbit coupling and no counterpoise correction. The second continuum is C-PCM, with 1.2 times the van der Waals radii (1.32 Å for H, and at least 2.4 Å for metals) and no surface tensions. The values in a vacuum are on the same structures. There most ions with two or more negative charges don't bind their last electrons, which only the basis holds in. CCSD(T) is a composite estimate of its basis limit in a vacuum, with ωB97M-V's solvation energy added: Hartree–Fock in quadruple zeta, MP2's correlation extrapolated from triple and quadruple zeta (both by PySCF), and Psi4's DLPNO-CCSD(T) less its local MP2 in triple zeta, with its normal cut-offs, but for a tight one on pairs and looser ones on triples. The bases are jun-cc-pV(n+d)Z for H, B to F and Al to Cl, cc-pwCVnZ for the d block, and aug-cc-pwCVnZ less its highest diffuse shell for the heavier p block, with core potentials from Cu on. The d block's outer cores and the heavier p block's d shells are correlated, and other cores are frozen. On 14 small reactions of ours, the local approximation was 0.014 eV (0.6% of their mean size) from canonical CCSD(T) on average, and at most 0.04 eV (3%), and bound every complex a little too weakly.", "water": "With outer waters, a water molecule's chemical potential is the step from (H₂O)₁₂ to (H₂O)₁₃, by the means of about 16 searches of each. Without them, it's that of one molecule in the continuum, at 55.34 mol/L.", "properties": "Charges, spins and Wiberg's bond orders are of ωB97M-V's orbitals in SMD, in intrinsic atomic orbitals that are built on the free atoms' Hartree–Fock orbitals. The frontier levels are that calculation's too, where the lowest empty one is often a diffuse state, and the dipole is about the centre of mass.", "tests": "Of 464 species that were searched again with twice the starts, 13 came out over 14 kJ/mol lower with outer waters, which is 2.5 powers of ten in a constant, and 13 as much higher. The largest fall was 25 kJ/mol. Of 925 searches of outer waters on ions that had several, 1 ended over 25 kJ/mol above their middle one, or the lower of two. Such a stray is left out, but wouldn't be noticed in a complex with a ligand, which nearly always has only one. In 189 reactions with no outer waters, ωB97M-V/def2-QZVPPD was 2.9 kJ/mol from the main method on average (4.2% of their free energies' mean size). In 189 reactions with no outer waters, ωB97M-V by Psi4 was 0.9 kJ/mol from the main method on average (1.3% of their free energies' mean size).", "runs": "The runs below include those on rival forms, whose warnings needn't apply to the forms that are used."}, "results": [{"model": "with 12 outer waters", "equation": "[B(OH)₃] + H₃PO₄ ⇌ [B(H₂PO₄)(OH)₂(H₂O)]", "known_error": "We found too few measured constants of this sort to check it. As a rough guide, this is the check of our binding constants. Against 553 binding constants that were measured, or follow from measured constants, ωB97M-V's values with 12 outer waters were 2.5 powers of ten off on average (50% of their mean size), with a mean error of +1.8.", "scatter": "Independent searches of one solute's outer waters scatter by about 6 kJ/mol, which here is a standard deviation of about 1.3 in the value.", "log₁₀ K of exchange": {"ωB97M-V": -1.2, "PBE0-D3(BJ)": -3.3, "r²SCAN-D4": -2.0}, "agreement": "The 3 methods agree in sign, and span 2.1, or 175% of ωB97M-V's value. They share the structures and the model of the water, whose errors aren't in that spread."}, {"model": "with no outer waters", "equation": "[B(OH)₃] + H₃PO₄ ⇌ [B(H₂PO₄)(OH)₂] + H₂O", "known_error": "We found too few measured constants of this sort to check it. As a rough guide, this is the check of our binding constants. Against 553 binding constants that were measured, or follow from measured constants, ωB97M-V's values with no outer waters were 9.3 powers of ten off on average (185% of their mean size), with a mean error of +9.3.", "log₁₀ K of exchange": {"ωB97M-V": -2.5, "PBE0-D3(BJ)": -2.6, "r²SCAN-D4": -2.6, "LC-ωPBE-D3(BJ)": -2.5, "CCSD(T)": -2.3}, "agreement": "The 5 methods agree in sign, and span 0.3, or 12% of ωB97M-V's value. They share the structures and the model of the water, whose errors aren't in that spread.", "in_another_continuum": {"ωB97M-V in C-PCM": -2.5}}], "free_energy's_parts_kJ_per_mol": {"ωB97M-V energy in a vacuum": -8.1, "ωB97M-V SMD solvation": 8.1, "B3LYP-D4 nuclear motion, with spin and symmetry": 14.4, "total with no outer waters": 14.3, "ωB97M-V change to the model with outer waters": -7.8, "total with 12 outer waters": 6.6}, "species": [{"species": "[B(OH)₃]", "spin": "singlet", "coordination_number": 3, "shape": "trigonal planar", "bonds_to_the_centre": [{"donor": "OH", "B3LYP-D4_lengths_Å": [1.371, 1.371, 1.371], "ωB97M-V_bond_orders": [0.99, 0.99, 0.99]}], "ωB97M-V_charges_e": {"B": 1.02, "OH, on average": -0.34}, "most_positive_proton": {"on": "O", "ωB97M-V_charge_e": 0.425, "B3LYP-D4_bond_length_Å": 0.969}, "ωB97M-V_levels_eV": {"highest filled": -11.843, "lowest empty": 0.612}, "ωB97M-V_dipole_D": 0.02, "ωB97M-V_SMD_solvation_energy_kJ_per_mol": -45.9, "CCSD_T1_diagnostic": 0.0114, "B3LYP-D4_zero_point_energy_kJ_per_mol": 124.5, "symmetry_number": 6, "searched": {"relaxations by the learned potential": 264, "constitutions ranked by DFT": 4, "forms that DFT began to relax": 2}, "its_clusters_with_outer_waters": [{"hydrogen_bonds_given_to_the_outer_waters": 3, "hydrogen_bonds_taken_from_them": 3, "ωB97M-V_charge_on_them_e": 0.08, "B3LYP-D4_bonds_to_the_centre_Å": {"OH": [1.368, 1.369, 1.375]}, "ωB97M-V_chemical_potential_less_that_with_no_outer_waters_kJ_per_mol": 17.7}, {"hydrogen_bonds_given_to_the_outer_waters": 3, "hydrogen_bonds_taken_from_them": 3, "ωB97M-V_charge_on_them_e": 0.08, "B3LYP-D4_bonds_to_the_centre_Å": {"OH": [1.372, 1.372, 1.373]}, "ωB97M-V_chemical_potential_less_that_with_no_outer_waters_kJ_per_mol": 13.8}, {"hydrogen_bonds_given_to_the_outer_waters": 3, "hydrogen_bonds_taken_from_them": 3, "ωB97M-V_charge_on_them_e": 0.09, "B3LYP-D4_bonds_to_the_centre_Å": {"OH": [1.368, 1.373, 1.374]}, "ωB97M-V_chemical_potential_less_that_with_no_outer_waters_kJ_per_mol": 15.5}]}, {"species": "H₃PO₄", "spin": "singlet", "the_ligands'_movable_protons_are_on": {"phosphoryl O": 3}, "most_positive_proton": {"on": "O", "ωB97M-V_charge_e": 0.447, "B3LYP-D4_bond_length_Å": 0.974}, "ωB97M-V_most_negative_donor's_charge_e": -1.07, "ωB97M-V_levels_eV": {"highest filled": -11.411, "lowest empty": 0.732}, "ωB97M-V_dipole_D": 5.22, "ωB97M-V_SMD_solvation_energy_kJ_per_mol": -77.8, "CCSD_T1_diagnostic": 0.0125, "B3LYP-D4_zero_point_energy_kJ_per_mol": 125.3, "symmetry_number": 1, "searched": {"relaxations by the learned potential": 176, "constitutions ranked by DFT": 1, "forms that DFT began to relax": 5}, "its_clusters_with_outer_waters": [{"hydrogen_bonds_given_to_the_outer_waters": 3, "hydrogen_bonds_taken_from_them": 3, "ωB97M-V_charge_on_them_e": 0.23, "ωB97M-V_chemical_potential_less_that_with_no_outer_waters_kJ_per_mol": -22.8}, {"hydrogen_bonds_given_to_the_outer_waters": 3, "hydrogen_bonds_taken_from_them": 5, "ωB97M-V_charge_on_them_e": 0.2, "ωB97M-V_chemical_potential_less_that_with_no_outer_waters_kJ_per_mol": -31.6}, {"hydrogen_bonds_given_to_the_outer_waters": 3, "hydrogen_bonds_taken_from_them": 4, "ωB97M-V_charge_on_them_e": 0.23, "ωB97M-V_chemical_potential_less_that_with_no_outer_waters_kJ_per_mol": -32.0}]}, {"species": "[B(H₂PO₄)(OH)₂]", "spin": "singlet", "coordination_number": 3, "shape": "trigonal planar", "bonds_to_the_centre": [{"donor": "phosphoryl O of H₂PO₄", "B3LYP-D4_lengths_Å": [1.408], "ωB97M-V_bond_orders": [0.85]}, {"donor": "OH", "B3LYP-D4_lengths_Å": [1.356, 1.357], "ωB97M-V_bond_orders": [1.04, 1.04]}], "ωB97M-V_charges_e": {"B": 1.01, "H₂PO₄": -0.37, "OH, on average": -0.32}, "the_ligands'_movable_protons_are_on": {"phosphoryl O": 2}, "most_positive_proton": {"on": "O", "ωB97M-V_charge_e": 0.45, "B3LYP-D4_bond_length_Å": 0.975}, "ωB97M-V_levels_eV": {"highest filled": -11.599, "lowest empty": 0.562}, "ωB97M-V_dipole_D": 8.04, "ωB97M-V_SMD_solvation_energy_kJ_per_mol": -84.7, "CCSD_T1_diagnostic": 0.0126, "B3LYP-D4_zero_point_energy_kJ_per_mol": 190.2, "symmetry_number": 2, "searched": {"relaxations by the learned potential": 220, "constitutions ranked by DFT": 13, "forms that DFT began to relax": 9}, "other_forms": [{"form": "[B(H₂PO₄)(OH)₂(H₂O)]", "spin": "singlet", "shape": "tetrahedral", "donors": {"phosphoryl O of H₂PO₄": 1, "OH": 2, "H₂O": 1}, "the_ligands'_movable_protons_are_on": {"phosphoryl O": 2}, "free_energy_above_it_with_no_outer_waters_kJ_per_mol": {"ωB97M-V": 24.2, "PBE0-D3(BJ)": 25.9, "r²SCAN-D4": 22.9, "LC-ωPBE-D3(BJ)": 24.6}}], "B3LYP-D4_atoms_Å": "B 0.000 0.000 0.000; O -2.866 -1.350 -1.941; P -2.311 0.021 -1.401; O -1.357 -0.320 -0.194; O -1.659 0.775 -2.486; O -3.484 0.744 -0.634; O 0.611 -0.441 1.128; O 0.710 0.730 -0.896; H -3.396 -1.881 -1.317; H -4.227 1.041 -1.191; H 0.034 -0.954 1.714; H 0.180 0.986 -1.676", "forms_compared_with_outer_waters": {"about": "Each is from its own search, and as DFT left it. Their free energies are by ωB97M-V and the learned potential's vibrations, and are unsure by about 10 kJ/mol. ", "forms": [{"form": "[B(H₂PO₄)(OH)₂(H₂O)]", "spin": "singlet", "shape": "tetrahedral", "donors": {"phosphoryl O of H₂PO₄": 1, "OH": 2, "H₂O": 1}, "the_ligands'_movable_protons_are_on": {"phosphoryl O": 2}, "free_energy_kJ_per_mol": 0}, {"form": "[B(H₂PO₄)(OH)₂]", "spin": "singlet", "shape": "trigonal planar", "donors": {"phosphoryl O of H₂PO₄": 1, "OH": 2}, "the_ligands'_movable_protons_are_on": {"phosphoryl O": 2}, "free_energy_kJ_per_mol": 11}]}, "its_clusters_with_outer_waters": [{"its_form_in_this_cluster": {"form": "[B(H₂PO₄)(OH)₂(H₂O)]", "spin": "singlet", "shape": "tetrahedral", "donors": {"phosphoryl O of H₂PO₄": 1, "OH": 2, "H₂O": 1}, "the_ligands'_movable_protons_are_on": {"phosphoryl O": 2}}, "hydrogen_bonds_given_to_the_outer_waters": 6, "hydrogen_bonds_taken_from_them": 7, "ωB97M-V_charge_on_them_e": 0.26, "B3LYP-D4_bonds_to_the_centre_Å": {"phosphoryl O of H₂PO₄": [1.497], "OH": [1.425, 1.434], "H₂O": [1.565]}, "ωB97M-V_chemical_potential_less_that_with_no_outer_waters_kJ_per_mol": -29.9}], "the_first_cluster's_B3LYP-D4_atoms_Å": "B 0.000 0.000 0.000; O -2.469 0.712 -2.997; P -2.044 -0.329 -1.910; O -0.993 0.400 -1.046; O -3.242 -0.814 -1.147; O -1.342 -1.544 -2.618; O 1.279 0.442 -0.472; O -0.014 -1.372 0.383; O -0.418 0.866 1.234; H -1.777 1.482 -3.241; H -0.333 -1.437 -2.752; H 2.047 0.028 -0.015; H -0.886 -1.771 0.602; H -1.384 0.696 1.442; H -0.380 1.872 1.005; O -2.748 4.644 -3.001; H -2.459 5.198 -2.260; H -3.472 4.096 -2.637; O -0.967 2.618 -3.567; H -0.212 2.682 -2.929; H -1.544 3.399 -3.371; O 1.231 -1.233 -2.794; H 1.338 -0.499 -2.148; H 1.559 -2.004 -2.282; O 3.464 -0.952 0.486; H 3.070 -1.790 0.151; H 3.530 -1.071 1.446; O 1.028 2.816 -1.716; H 1.863 3.260 -1.925; H 1.264 1.948 -1.297; O 1.907 -2.927 -0.679; H 1.128 -2.476 -0.258; H 1.815 -3.871 -0.488; O -0.470 3.347 0.568; H -1.437 3.389 0.351; H 0.011 3.338 -0.290; O -3.053 0.545 1.368; H -3.234 0.013 0.562; H -3.554 0.129 2.086; O -3.181 3.170 0.313; H -3.233 2.302 0.764; H -3.589 3.005 -0.568; O -4.425 2.545 -2.131; H -3.773 1.916 -2.503; H -5.091 1.944 -1.727; O -2.428 -2.717 0.711; H -2.870 -2.138 0.050; H -2.903 -2.556 1.540; O -5.757 0.362 -1.047; H -5.957 0.440 -0.101; H -4.882 -0.091 -1.081"}], "run_times": ["a search by a learned potential (OrbMol-v2, with a cheap continuum), with single points by B3LYP-D4 in C-PCM water in PySCF, 3 runs (3 to 8 atoms): 18 to 67 s each on 8 vCPUs (AMD EPYC).", "relaxation of the likeliest forms by B3LYP-D4 in C-PCM water, in PySCF, 3 runs (3 to 8 atoms): 17 to 136 s each on 4 vCPUs (AMD EPYC).", "a search by a learned potential (OrbMol-v2, with a cheap continuum), with single points and forces by B3LYP-D4 in C-PCM water in PySCF (10 atoms): 71 s on 8 vCPUs (AMD EPYC).", "vibrations by B3LYP-D4 in C-PCM water, in PySCF, 4 runs (3 to 12 atoms): 5 to 241 s each on 4 vCPUs (AMD EPYC).", "def2-TZVPD single points in PySCF, in four functionals in SMD water, and in ωB97M-V also in C-PCM and a vacuum, 11 runs (3 to 15 atoms): 11 to 303 s each on 4 vCPUs (AMD EPYC, Intel Xeon).", "a search for forms with more bound waters by a learned potential (OrbMol-v2, with a cheap continuum), with single points by B3LYP-D4 in C-PCM water in PySCF, 2 runs (10 to 15 atoms): 23 to 33 s each on 8 vCPUs (AMD EPYC).", "a search of outer waters by a learned potential (OrbMol-v2, with a cheap continuum), 8 runs (43 to 51 atoms): 538 to 1,178 s each on 32 vCPUs (AMD EPYC).", "relaxation with outer waters by B3LYP-D4 in C-PCM water, in PySCF, 8 runs (43 to 51 atoms): 279 to 872 s each on 16 vCPUs (AMD EPYC, Intel Xeon).", "vibrations with outer waters by B3LYP-D4 in C-PCM water, in PySCF, 8 runs (43 to 51 atoms): 958 to 1,868 s each on 32 vCPUs (AMD EPYC, Intel Xeon).", "def2-TZVPD single points in PySCF, in three functionals in SMD water, 3 runs (43 atoms): 969 to 1,005 s each on 8 vCPUs (AMD EPYC, Intel Xeon).", "def2-TZVPD single points in PySCF, in three functionals in SMD water, 5 runs (44 to 51 atoms): 518 to 826 s each on 16 vCPUs (AMD EPYC, Intel Xeon).", "a search by a learned potential (OrbMol-v2, with a cheap continuum), with single points and forces by B3LYP-D4 in C-PCM water in PySCF (15 atoms): 165 s on 16 vCPUs (AMD EPYC).", "relaxation of the likeliest forms by B3LYP-D4 in C-PCM water, in PySCF (15 atoms): 219 s on 8 vCPUs (AMD EPYC).", "vibrations by B3LYP-D4 in C-PCM water, in PySCF (15 atoms): 162 s on 16 vCPUs (AMD EPYC)."]}